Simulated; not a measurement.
{"material": "amorphous SiO₂/largely crystalline HfO₂ with an oxide layer of 75% Nb and 25% Lu", "family": "dipole layers between amorphous silica and largely crystalline hafnia", "design": {"dopant": "Lu", "codopant": "Nb", "share": 75}, "added_cations_1e14_per_cm2": {"Lu": 1.81, "Nb": 5.44}, "method": "Learned potentials made this structure. NEP89 quenched the two films, and PET-MAD relaxed them, and then, with every mass set to 25 u, melted the middle of the stack at 5000 K, held it at 3200 K for 4.5 ps, cooled it to 1400 K in 9 ps and then to 100 K, and relaxed it. r²SCAN at 500 eV (PAW, Γ point, dipole correction) then relaxed it for up to 12 steps, towards 0.12 eV/Å. Atoms tagged 0 stayed where the potentials put them, and those tagged 2 moved as one body. The undoped stacks' and crystalline oxides' values were calculated beforehand in the DFT code, with the same PAW files. A threshold shift is the vacuum step of a blank, which is the same stack with a layer of HfO₂, less this stack's.", "check_against_measurements": "This method missed its check: for six elements, differences between mean shifts were 0.32 V off, where 0.25 was allowed and predicting no change gives 0.44. That supports a large change's direction, and not its size. The other quantities are unchecked. No measured shift was compared for Lu. No measured shift was compared for Nb.", "limits": "There is no silicon channel, gate metal or fixed charge, and the layer was put at the interface by hand. The potentials have no explicit long-range electrostatics. PET-MAD's energies favour large dipoles more than r²SCAN's do, so it probably exaggerates differences between layers. The slab's free faces can set its gap. The melt's height is fixed by an assumed volume for each oxide, which the added thickness mostly repeats.", "note": "This is one small glass. Its step scatters from glass to glass by 0.6 to 1.2 V, depending on the layer, so only the mean of many is a prediction. A state's shares are as the DFT code divides it among the atoms, and another division would give other shares.", "zero_of_the_shifts": "The blank only adds HfO₂ to HfO₂, which should shift nothing, yet its vacuum step lies 0.26 ± 0.05 V from that of the stack with no layer, for an unknown cause. So the zero of these shifts is unsure by about that much, and those from the blank were mostly more negative than the measured ones. This layer's mean shift is negative from the blank and positive from the stack with no layer, so the calculation doesn't show which way it moves a threshold.", "threshold_shift_of_all_cells_V": {"mean": -0.07, "standard_error": 0.066, "cells": 128, "mean_from_the_stack_with_no_layer": 0.194}, "r2SCAN": {"vacuum_step_hafnia_less_silica_eV": -0.712, "slab_gap_eV": 3.204, "highest_filled_state_shares": {"O": 0.95, "Si": 0.0, "Hf": 0.05, "Nb": 0.0, "Lu": 0.0}, "lowest_empty_state_shares": {"O": 0.31, "Si": 0.01, "Hf": 0.04, "Nb": 0.64, "Lu": 0.0}, "threshold_shift_V": -0.965, "largest_force_left_eV_per_angstrom": 0.113, "dopants": {"Lu": {"effective_coordination_number": 6.18, "oxygen_bond_angstrom": 2.251, "share_of_its_oxygens_on_Si": 0.0, "share_of_its_oxygens_on_Hf": 0.92}, "Nb": {"effective_coordination_number": 4.96, "oxygen_bond_angstrom": 1.932, "share_of_its_oxygens_on_Si": 0.18, "share_of_its_oxygens_on_Hf": 0.71}}, "Si_O_Si_bridges": 44, "oxygens_on_one_Si": 8, "O_O_bonds": 0}, "structure_from_the_learned_potentials": {"cell_angstrom": [10.5, 10.5, 30.0], "elements": "O O O O Si O O Si Si Si O O Si O O O O Si Si O O O O O Si Si O Si O O O O O Si Si Si O Si Si Si Si O O O O O O Si O O O O O O O O O O Si Si Si O O Si O O Si O O O Si O O O Hf O O Hf O O O Hf O O Hf O Hf Hf O O O O Hf Hf Hf O O O Hf Hf O O O O O O O Hf Hf Hf Hf O O Hf Hf O O O O Hf O O Hf Hf O Hf O Hf O O O Hf O O O O O O Hf O O O O O O O Nb O O O Nb Nb O O O O O Nb O Nb O Nb O Lu O O O O Lu O", "tags": "01001011111001110110111010011010100000000111001001101010000100000110111021211212122221222112111221122222221111111222111112112112121212122222121111111111111111111111111111", "positions_angstrom": [[6.782, 2.084, 7.649], [8.688, 8.803, 10.782], [2.41, 1.189, 8.446], [6.141, 0.869, 5.409], [1.68, 8.192, 12.524], [6.708, 7.78, 6.677], [5.49, 7.118, 12.391], [1.421, 1.792, 12.339], [10.344, 5.187, 9.913], [6.982, 6.392, 12.397], [2.605, 2.915, 12.532], [4.824, 8.987, 5.53], [7.979, 6.825, 7.095], [5.097, 2.502, 12.025], [4.637, 6.134, 10.088], [0.59, 7.18, 13.126], [10.348, 5.186, 8.331], [2.576, 0.403, 9.857], [8.632, 7.392, 10.051], [9.706, 1.882, 8.051], [1.587, 1.155, 10.886], [8.07, 7.073, 13.419], [10.073, 6.717, 10.341], [5.014, 4.557, 7.846], [5.337, 1.001, 11.312], [10.426, 5.354, 6.715], [1.465, 5.712, 6.263], [10.205, 4.02, 11.909], [2.186, 9.382, 9.452], [2.702, 5.34, 8.541], [0.982, 4.614, 10.97], [10.083, 3.88, 6.159], [10.49, 2.528, 12.427], [9.359, 0.531, 8.886], [7.016, 2.098, 6.036], [4.957, 0.007, 6.137], [5.346, 5.989, 5.587], [6.513, 0.741, 8.506], [1.21, 9.049, 8.169], [5.143, 7.518, 6.197], [9.977, 2.309, 6.505], [7.488, 6.528, 10.839], [8.925, 10.144, 12.97], [9.817, 4.93, 13.165], [9.336, 6.486, 6.22], [7.905, 10.429, 8.524], [3.968, 0.413, 10.667], [2.366, 6.455, 7.414], [0.948, 1.643, 6.17], [5.944, 0.043, 12.416], [6.25, 1.221, 10.01], [7.331, 5.355, 7.285], [0.692, 9.302, 11.811], [8.602, 1.874, 5.696], [3.845, 3.608, 10.104], [1.222, 7.476, 7.959], [6.362, 3.542, 5.636], [3.753, 7.246, 7.06], [2.174, 0.802, 6.85], [4.191, 6.499, 11.623], [5.979, 4.816, 6.566], [10.334, 9.829, 8.445], [5.356, 10.391, 7.735], [4.13, 4.898, 9.162], [1.809, 9.721, 6.822], [2.842, 7.411, 11.646], [3.857, 3.548, 11.725], [3.577, 0.885, 6.029], [9.548, 0.636, 10.509], [3.961, 5.036, 12.329], [9.637, 9.857, 11.553], [8.545, 7.534, 8.415], [7.55, 5.579, 22.764], [2.271, 4.916, 16.908], [2.298, 6.698, 23.061], [0.89, 7.301, 18.367], [8.885, 2.538, 16.799], [9.3, 1.446, 23.062], [2.3, 1.453, 20.965], [7.548, 8.105, 22.572], [3.93, 9.557, 19.005], [4.048, 4.114, 24.161], [4.04, 2.858, 22.578], [5.799, 8.071, 24.524], [2.298, 1.449, 23.062], [0.784, 7.04, 15.615], [5.8, 6.697, 23.056], [4.048, 9.363, 24.159], [2.301, 5.264, 24.591], [4.22, 1.536, 18.726], [9.08, 8.979, 18.038], [0.545, 8.104, 22.575], [7.93, 8.536, 20.62], [7.246, 10.38, 13.97], [3.917, 2.751, 20.37], [5.802, 5.262, 24.585], [0.547, 2.855, 22.58], [6.153, 9.543, 17.646], [0.436, 0.803, 20.445], [5.8, 1.447, 23.061], [9.299, 2.819, 24.533], [2.296, 8.071, 24.53], [5.799, 0.011, 24.588], [2.3, 0.013, 24.589], [4.048, 0.332, 22.769], [7.548, 2.855, 22.577], [4.367, 6.503, 18.658], [7.471, 8.094, 17.131], [7.407, 2.606, 20.31], [1.318, 3.549, 17.967], [6.189, 5.698, 19.2], [2.019, 2.171, 16.618], [9.029, 7.836, 15.781], [0.548, 9.36, 24.16], [7.549, 9.359, 24.158], [9.3, 0.01, 24.589], [0.421, 1.604, 18.636], [9.28, 5.188, 15.604], [5.86, 6.706, 20.948], [9.002, 0.649, 17.352], [9.316, 7.02, 20.899], [7.55, 0.33, 22.771], [2.939, 1.822, 14.962], [2.834, 6.682, 17.351], [9.298, 8.068, 24.527], [0.559, 7.985, 20.35], [5.522, 3.993, 20.168], [7.55, 4.113, 24.157], [6.854, 3.903, 15.807], [9.298, 5.262, 24.587], [7.679, 4.149, 18.988], [0.55, 4.111, 24.164], [7.166, 6.019, 17.226], [5.798, 2.822, 24.529], [2.26, 7.111, 20.895], [0.55, 0.328, 22.77], [0.551, 5.577, 22.771], [2.298, 2.822, 24.534], [9.301, 6.696, 23.058], [4.04, 8.107, 22.575], [9.182, 1.794, 20.925], [4.048, 5.581, 22.77], [1.345, 9.703, 19.581], [2.499, 3.786, 19.491], [7.46, 1.12, 18.841], [4.476, 3.035, 14.653], [6.256, 3.447, 14.202], [0.319, 10.243, 16.67], [6.057, 9.443, 20.498], [5.674, 9.123, 14.763], [8.497, 4.374, 17.109], [9.754, 6.492, 14.308], [2.671, 8.806, 13.714], [2.383, 8.701, 16.791], [10.118, 4.565, 18.045], [7.294, 7.49, 19.06], [4.087, 7.102, 15.812], [0.197, 8.339, 16.845], [9.593, 9.634, 20.691], [5.546, 0.096, 19.073], [5.752, 1.518, 20.856], [3.882, 8.834, 15.16], [3.653, 0.207, 15.819], [4.187, 7.975, 20.41], [9.189, 4.209, 10.622], [7.971, 10.366, 15.9], [1.671, 0.962, 13.691], [7.171, 1.866, 13.986], [2.38, 0.181, 17.836], [6.738, 4.858, 12.946]]}, "structure_after_r2SCAN": {"cell_angstrom": [10.5, 10.5, 30.0], "elements": "O O O O Si O O Si Si Si O O Si O O O O Si Si O O O O O Si Si O Si O O O O O Si Si Si O Si Si Si Si O O O O O O Si O O O O O O O O O O Si Si Si O O Si O O Si O O O Si O O O Hf O O Hf O O O Hf O O Hf O Hf Hf O O O O Hf Hf Hf O O O Hf Hf O O O O O O O Hf Hf Hf Hf O O Hf Hf O O O O Hf O O Hf Hf O Hf O Hf O O O Hf O O O O O O Hf O O O O O O O Nb O O O Nb Nb O O O O O Nb O Nb O Nb O Lu O O O O Lu O", "tags": "01001011111001110110111010011010100000000111001001101010000100000110111021211212122221222112111221122222221111111222111112112112121212122222121111111111111111111111111111", "positions_angstrom": [[6.782, 2.084, 7.649], [8.684, 8.829, 10.77], [2.41, 1.189, 8.446], [6.141, 0.869, 5.409], [1.724, 8.25, 12.452], [6.708, 7.78, 6.677], [5.493, 7.156, 12.331], [1.381, 1.83, 12.324], [10.34, 5.216, 9.913], [6.978, 6.425, 12.294], [2.588, 2.948, 12.546], [4.824, 8.987, 5.53], [7.979, 6.825, 7.095], [5.067, 2.51, 12.003], [4.656, 6.137, 10.057], [0.678, 7.192, 13.044], [10.348, 5.186, 8.331], [2.549, 0.418, 9.864], [8.639, 7.421, 10.034], [9.706, 1.882, 8.051], [1.567, 1.223, 10.859], [8.071, 7.148, 13.26], [10.081, 6.754, 10.325], [5.014, 4.557, 7.846], [5.296, 0.997, 11.32], [10.426, 5.354, 6.715], [1.465, 5.712, 6.263], [10.183, 4.084, 11.913], [2.175, 9.394, 9.454], [2.702, 5.34, 8.541], [0.973, 4.653, 10.972], [10.083, 3.88, 6.159], [10.466, 2.592, 12.421], [9.359, 0.531, 8.886], [7.016, 2.098, 6.036], [4.957, 0.007, 6.137], [5.346, 5.989, 5.587], [6.513, 0.741, 8.506], [1.21, 9.049, 8.169], [5.143, 7.518, 6.197], [9.977, 2.309, 6.505], [7.464, 6.552, 10.738], [8.932, 10.186, 12.947], [9.79, 5.007, 13.15], [9.336, 6.486, 6.22], [7.905, 10.429, 8.524], [3.929, 0.414, 10.682], [2.366, 6.455, 7.414], [0.948, 1.643, 6.17], [5.853, 0.033, 12.454], [6.23, 1.185, 10.021], [7.331, 5.355, 7.285], [0.692, 9.342, 11.761], [8.602, 1.874, 5.696], [3.819, 3.613, 10.098], [1.222, 7.476, 7.959], [6.362, 3.542, 5.636], [3.753, 7.246, 7.06], [2.174, 0.802, 6.85], [4.195, 6.53, 11.579], [5.979, 4.816, 6.566], [10.334, 9.829, 8.445], [5.356, 10.391, 7.735], [4.13, 4.898, 9.162], [1.809, 9.721, 6.822], [2.861, 7.45, 11.562], [3.839, 3.575, 11.718], [3.577, 0.885, 6.029], [9.542, 0.667, 10.5], [3.943, 5.073, 12.294], [9.638, 9.883, 11.532], [8.545, 7.534, 8.415], [7.301, 5.86, 22.51], [1.944, 5.073, 16.581], [2.049, 6.979, 22.806], [0.748, 7.59, 18.118], [8.872, 2.832, 16.652], [9.051, 1.727, 22.807], [2.056, 1.728, 20.71], [7.299, 8.386, 22.317], [3.74, 9.861, 18.882], [3.799, 4.395, 23.906], [3.791, 3.138, 22.323], [5.55, 8.351, 24.269], [2.049, 1.73, 22.808], [0.73, 7.378, 15.499], [5.551, 6.977, 22.801], [3.799, 9.644, 23.904], [2.052, 5.545, 24.336], [3.993, 1.82, 18.507], [8.859, 9.145, 17.834], [0.296, 8.385, 22.32], [7.644, 8.732, 20.319], [7.248, 10.435, 13.936], [3.669, 3.057, 20.115], [5.553, 5.543, 24.33], [0.298, 3.136, 22.325], [5.96, 9.975, 17.472], [0.198, 1.021, 20.248], [5.55, 1.728, 22.806], [9.05, 3.1, 24.278], [2.047, 8.352, 24.276], [5.55, 0.292, 24.333], [2.051, 0.294, 24.334], [3.799, 0.613, 22.514], [7.299, 3.136, 22.322], [4.068, 6.73, 18.362], [7.183, 8.482, 16.759], [7.2, 2.921, 20.114], [1.066, 3.733, 17.718], [5.923, 5.996, 18.895], [1.936, 2.311, 16.458], [8.883, 8.088, 15.51], [0.299, 9.641, 23.905], [7.3, 9.64, 23.903], [9.05, 0.29, 24.334], [0.16, 1.795, 18.418], [9.354, 5.454, 15.569], [5.668, 6.977, 20.667], [8.879, 1.019, 17.288], [9.049, 7.253, 20.609], [7.3, 0.611, 22.516], [2.921, 2.003, 14.83], [2.544, 6.846, 17.001], [9.049, 8.349, 24.272], [0.309, 8.218, 20.104], [5.232, 4.299, 19.857], [7.301, 4.394, 23.902], [6.874, 4.095, 15.654], [9.049, 5.543, 24.332], [7.46, 4.465, 18.807], [0.3, 4.392, 23.909], [7.096, 6.291, 16.989], [5.549, 3.103, 24.274], [2.007, 7.358, 20.661], [0.3, 0.609, 22.515], [0.302, 5.858, 22.516], [2.048, 3.102, 24.279], [9.052, 6.977, 22.803], [3.791, 8.388, 22.32], [8.961, 2.069, 20.688], [3.799, 5.862, 22.515], [1.129, 9.937, 19.393], [2.245, 4.048, 19.205], [7.295, 1.456, 18.643], [4.484, 3.229, 14.56], [6.26, 3.529, 14.088], [0.228, 10.45, 16.539], [5.851, 9.766, 20.341], [5.867, 9.025, 14.968], [8.364, 4.705, 17.006], [9.74, 6.654, 14.198], [2.737, 8.954, 13.561], [2.536, 8.965, 16.573], [9.935, 4.843, 18.028], [6.826, 7.889, 18.699], [3.879, 7.164, 15.506], [-0.093, 8.625, 16.679], [9.304, 9.879, 20.406], [5.347, 0.425, 18.928], [5.534, 1.847, 20.618], [3.877, 8.965, 15.068], [3.756, 0.417, 15.546], [3.935, 8.201, 20.143], [9.177, 4.257, 10.617], [7.913, 10.568, 15.838], [1.626, 1.002, 13.663], [7.142, 1.92, 13.893], [2.256, 0.391, 17.676], [6.756, 4.884, 12.792]]}, "run_times": ["melt and quench of 2 cells with the learned potential PET-MAD, 64 runs (170 atoms): 2,197 to 5,024 s each on 4 vCPUs (AMD EPYC, Intel Xeon).", "r²SCAN relaxation, 128 runs (170 atoms): 110 to 1,292 s each on 16 vCPUs (AMD EPYC, Intel Xeon).", "HSE06 single point, 4 runs (170 atoms): 473 to 808 s each on 16 vCPUs (AMD EPYC, Intel Xeon)."]}